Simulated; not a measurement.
{"formula": "MnNi5Te", "space_group": "P4/mmm", "property": "magnetocrystalline anisotropy and orbital moments", "method": {"name": "r²SCAN with spin–orbit coupling, in the projected form, by second variation, summed by tetrahedra", "program": "dft", "known_error": "On 20 ferromagnetic metals in our tests, given their measured structures and orders, it had the measured easy direction for 16 and the anisotropy constant within a factor of two for 10, but another order can reverse its sign. r²SCAN has no unique form for spins that can tilt. On 60 random magnets with small cells, in the DFT code but with smearing, older PAW data and coarser k-meshes, the spin–orbit part in its multicollinear form, which we trust less, differed from the projected form's by a median of 21%, and had the other sign for 6. In the projected form, second variation came within 10% of self-consistent runs for 56 of the 58 of those that had both."}, "notes": ["The anisotropy is for 0 K, and includes the dipolar energy. We haven't tested the orbital moments against measurements.", "An element's sites are numbered as they come in the structure.", "The remaining notes are on the crystal's structure and ground state.", "r²SCAN can give a metal moments that are too large, or that the real one lacks, and can choose the wrong order."], "caution": "Some of these results are doubtful; see the notes after them.", "values": {"anisotropy_constant_MJ_per_m3": -0.18, "anisotropy_energy_meV_per_magnetic_atom": -0.053, "easy_plane_at_right_angles_to": "c", "direction_is_clear_of_the_k_point_error": true, "field_that_turns_it_out_of_the_plane_T": 0.6, "spin_magnetisation_T": 0.76, "orbital_moments_μB": {"spins along c": {"Mn": 0.013, "Ni1": 0.034, "Ni2": 0.028}, "spins along a": {"Mn": 0.01, "Ni1": 0.04, "Ni2": 0.025}}}, "structure": {"cell": {"a": 3.602, "c": 7.137}, "sites": [["Mn", "1a", 0, 0, 0], ["Ni", "1c", 0.5, 0.5, 0], ["Ni", "4i", 0, 0.5, 0.2444], ["Te", "1d", 0.5, 0.5, 0.5]], "relaxed_in": "r²SCAN", "starting_structure": "a calculated one from the Alexandria database"}, "ground_state": {"method": "r²SCAN", "program": "dft", "energy_above_hull_meV_per_atom": 108, "magnetic_order": "ferromagnetic", "kind_of_order_is_decided_in_this_method": false}, "notes_on_the_results": {"notes": ["Spin–orbit coupling is added to the collinear state by second variation. In r²SCAN the spin moments within atomic spheres are Mn 3.66, Ni1 0.72, Ni2 0.47 μB. The magnetic atoms are taken to be those of Mn and Ni1.", "The spins lie in the plane at right angles to c. Along c they cost 0.053 meV per magnetic atom more, so K = −0.182 MJ/m³, to within about 0.046 from the k-points and how they are summed.", "In meV per magnetic atom, the energy along a less that along c is made of +0.014 from spin–orbit coupling in second variation with smearing, −0.022 from removing the smearing and −0.045 from the dipolar fields between the atoms (without a sample's shape). Half the change in each element's spin–orbit energy is Mn +0.017, Ni +0.004, Te −0.022. That splits what two elements cause together equally between them, and would add up to the first part if second order were exact. Here the shares add up to −0.001, which is far from it, so they are at best a rough guide to which element causes the anisotropy.", "Orbital moments are means over a site's atoms, projected on orthogonalised (Löwdin) atomic orbitals, in second variation, and positive where parallel to the atom's spin.", "As a magnet it has no easy axis, and so no magnetic hardness.", "The elements' parts nearly cancel, so second variation may be far off a self-consistent result.", "The dipolar part is summed over the spin density of the run without spin–orbit coupling. It leaves out each atom's field on itself, taking an atom to be all the points that lie nearest to it.", "In its projected form, r²SCAN sees the spin density only along the direction that is being tested, so a tilt of the spins away from that direction has no exchange field.", "By the DFT code's own check, second variation's spin–orbit part may be off even in sign, through terms of higher order in the coupling or too coarse a k-mesh.", "The finest k-mesh has 11,664 points. The directions' energies are summed on it by tetrahedra, which have no smearing but converge more slowly with the k-mesh. The density, the spin and orbital moments and the elements' shares have a Gaussian smearing of 0.1 eV. The PAW data and the cutoff, of 528 eV, are the defaults of the DFT code.", "The remaining notes are on the crystal's structure and ground state.", "The magnetic order is undecided, since the lowest states are too close to rank with confidence."]}, "run_times": {"this_property": ["r²SCAN single point (7 atoms, 432 k-points, spin-polarised): 28 s on 4 vCPUs (Intel Xeon).", "NumPy and SciPy, dipolar sum over the spin density: 4 s on 4 vCPUs (Intel Xeon).", "r²SCAN single point with force-theorem magnetic anisotropy, continued from the converged state, 2 runs (7 atoms, 432 k-points, spin-polarised): 2.8 min (3,456-point k-mesh for the non-self-consistent bands) and 4.9 min (11,664-point k-mesh for the non-self-consistent bands) on 4 vCPUs (Intel Xeon).", "Together these used 33 vCPU-minutes."]}}